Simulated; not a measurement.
{"formula": "SbSeI", "space_group": "Pnma", "property": "an insulator's quasiparticle gap, as photoemission measures it", "method": {"name": "G₀W₀, starting from the crystal as relaxed in r²SCAN+rVV10", "program": "dft", "settings": {"start": "r²SCAN"}, "as_run": ["G₀W₀ from r²SCAN, by the DFT code, on the structure that r²SCAN+rVV10 relaxed in the DFT code, with the screening's full dependence on frequency and without spin–orbit coupling or phonons."], "by_quantity": ["band gap, least direct gap: G₀W₀ from r²SCAN"], "in_general": "One step of many-body perturbation theory corrects a starting functional's band edges for screened exchange and correlation. Excitons, phonons and spin–orbit coupling, which usually lower absorption edges, are left out. Started from r²SCAN it averaged 0.1 eV above 24 simple solids' measured gaps, and started from HSE06 0.3, scattering by 0.2. From r²SCAN, shallow filled d levels left gaps too narrow, by 1.4 eV in CuCl and 0.5 in ZnO, probably partly because our basis is incomplete. The DFT code calculates the quasiparticle levels. Our own scripts extrapolate them in plane waves and k-points, interpolate the corrections onto the crystal's denser bands, and for heavy atoms may estimate spin–orbit coupling from its effect in r²SCAN."}, "notes": ["G₀W₀ from r²SCAN, by the DFT code, on the structure that r²SCAN+rVV10 relaxed in the DFT code, with the screening's full dependence on frequency and without spin–orbit coupling or phonons."], "structure": {"cell": {"a": 8.833, "b": 4.14, "c": 10.506}, "sites": [["Sb", "4c", 0.1151, 0.25, 0.1293], ["Se", "4c", 0.3355, 0.25, 0.4539], ["I", "4c", 0.0158, 0.25, 0.6744]], "relaxed_in": "r²SCAN+rVV10", "starting_structure": "a measured one from the Crystallography Open Database"}, "values": {"band_gap_by_G₀W₀_from_r²SCAN_in_eV": 2.19, "least_direct_gap_by_G₀W₀_from_r²SCAN_in_eV": 2.23, "excess_of_the_least_direct_gap_over_the_band_gap_by_G₀W₀_from_r²SCAN_in_eV": 0.05}, "notes_on_the_results": {"notes": ["Band gap by G₀W₀: 2.19 eV, indirect, from a point near k = (0, 0, 0.43) to the zone-boundary point k = (0.5, 0, 0.5). The least direct gap is 2.23 eV, at a point near k = (0.27, 0, 0.36). Other k-points, in another valley or along a flat band, lie so near an edge in energy that whether the gap is direct is too close to tell. Taken at face value, the valence band is 0.03 eV lower at a point near k = (0.33, 0, 0.11) than at a point near k = (0, 0, 0.43). Here k is in the reciprocal axes of the conventional cell.", "In r²SCAN without rVV10, G₀W₀'s two edge states lie 1.65 eV apart. With bare exact exchange in place of r²SCAN's exchange and correlation they would lie 6.8 eV apart, so screening takes back 4.6 eV. The quasiparticles' weights Z are 0.76 at the top and 0.78 at the bottom.", "Convergence: 20 k-points, with the screening and the empty bands cut off at 100 eV, give an unconverged 2.10 eV. Extrapolating the mesh, from 8 and 20 points, changes that by 0.00 eV. Extrapolating the basis, by runs with harder PAW files and cutoffs of up to 260 eV on a coarser mesh, and by a remainder that is fitted to higher cutoffs in small cells, changes it by +0.09 eV. The numerical error is about ±0.06 eV, mostly from the basis.", "Spin–orbit coupling narrows r²SCAN's gap by 0.16 eV, and with its effect on each edge G₀W₀ would give about 2.03 eV."], "on_the_method": {"caveats": ["The numerical error is about ±0.06 eV, mostly from the basis."], "uncertainty_of_the_calculation": {"band gap": "0.06 eV"}}}, "run_times": {"this_calculation": ["G₀W₀@r²SCAN quasiparticle energies with their ground state, 4 runs (12 atoms): from 13 s (2 k-points, 968 bands, 100 eV screening cutoff) to 49 s (2 k-points, 1,957 bands, 165 eV screening cutoff) on 4 vCPUs (AMD EPYC), summing to 2.0 min.", "G₀W₀@r²SCAN quasiparticle energies with their ground state, 2 runs (12 atoms): 61 s (20 k-points, 968 bands, 100 eV screening cutoff) and 78 s (2 k-points, 3,765 bands, 260 eV screening cutoff) on 16 vCPUs.", "r²SCAN+rVV10 single point with band energies, 2 runs (12 atoms, 36 k-points): 7 s (bands at 9 k-points) and 7 s (bands at 5 k-points) on 4 vCPUs (AMD EPYC).", "r²SCAN single point, 2 runs (12 atoms): 7 s (36 k-points) and 10 s (108 k-points) on 4 vCPUs (AMD EPYC).", "r²SCAN single point with band energies, 2 runs (12 atoms, 36 k-points): 11 s (bands at 68 k-points) and 27 s (bands at 49 k-points) on 16 vCPUs.", "r²SCAN single point with band energies, 3 runs (12 atoms, 36 k-points): from 7 s (bands at 5 k-points) to 10 s (bands at 31 k-points) on 4 vCPUs (AMD EPYC), summing to 26 s.", "r²SCAN+SOC single point with band energies (12 atoms, 36 k-points, with a search for the band edges over many further k-points): 32 s on 16 vCPUs (AMD EPYC).", "Together these used 68 vCPU-minutes."]}}